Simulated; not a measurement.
{"formula": "LaCoRu", "space_group": "Imma", "property": "magnetic moments under pressure", "method": {"name": "r²SCAN, from cells of slightly less and more volume with the shape and atoms relaxed, at 0 K", "program": "dft", "known_error": "In our tests of r²SCAN on three strongly magnetic metals, the net moment's fall with pressure was within 12% of the measured one in two of them, but three times too small in YFe₂, and in 29 crystals whose d ln m/d ln V was 1 or more, another meta-GGA found no magnetic order in half, and typically differed by a factor of two in the rest."}, "notes": ["The remaining notes are on the crystal's structure and ground state.", "r²SCAN puts the magnetic metals Cr, Fe and Co too low in energy beside many of their compounds, so one that has been made can seem unstable, most of all where that element is among its competing phases.", "r²SCAN can give a metal moments that are too large, or that the real one lacks, and can choose the wrong order."], "caution": "The crystal's structure or ground state is in some doubt; see the notes after the results.", "structure": {"cell": {"a": 5.518, "b": 5.816, "c": 6.825}, "sites": [["La", "4e", 0, 0.25, 0.6141], ["Co", "4a", 0, 0, 0], ["Ru", "4c", 0.25, 0.25, 0.25]], "relaxed_in": "r²SCAN", "starting_structure": "a calculated one from the Alexandria database"}, "values": {"log_moment_slope_with_log_volume": 0.68, "hydrostatic_bulk_modulus_GPa": 95.6}, "ground_state": {"method": "r²SCAN", "program": "dft", "energy_above_hull_meV_per_atom": 74, "magnetic_order": "ferromagnetic"}, "notes_on_the_results": {"notes": ["With 2% less and more volume (steps of 0.02 in ln V), and the shape and atoms relaxed, in the same magnetic order, the pressure changes by +2.03 and −1.79 GPa, which is a bulk modulus of 95.6 GPa. Each 1% of volume changes a by 0.17%, b by 0.60% and c by 0.23%.", "The integral of the spin density's size, which is 0.99 μB per atom, changes by −1.51% when squeezed and by +1.23% when stretched, so d ln m/d ln V is 0.68. The net moment changes by −0.039 and +0.047 μB per formula unit.", "The remaining notes are on the crystal's structure and ground state.", "The crystal's relaxation moved far from the starting structure."]}, "run_times": {"this_property": ["r²SCAN relaxation in a fixed cell, 6 runs (6 atoms, 864 k-points, spin-polarised, 3 steps): 23 to 41 s each on 16 vCPUs (Intel Xeon), summing to 2.9 min."]}}